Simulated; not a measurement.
{"formula": "LiGaO2", "space_group": "Pna2_1", "property": "the electronic and static permittivities, Born charges and optical vibrations at Γ", "method": {"name": "the dielectric response, starting from the crystal as relaxed in PBE+D3", "program": "our DFT code", "run_in": "PBE+D3", "as_run": ["Our DFT code calculated the response to a field and the vibrations at Γ by perturbation theory in PBE+D3, for the relaxed crystal."], "by_quantity": ["birefringence: PBE+D3, of the electrons alone, at long wavelengths; in size", "refractive index: PBE+D3, of the electrons alone, at long wavelengths"], "in_general": "Perturbation theory gives the electronic permittivity and, except in most magnets, the Born charges. Where it can't take the ground state's functional, another stands in. Harmonic vibrations give the ions' part. Against measurements, r²SCAN's electronic permittivity was typically 5% off (HSE06's 2%), at worst 31% high or 66% low, and the top frequency 3%. Across 120 crystals, r²SCAN's static permittivity was typically 4% off below 20, and 21% above. Our DFT code gives the electrons' response and force constants. A repeat uses VASP. Our own scripts take slopes where runs give only forces or Berry phases, impose symmetry and sum rules, find the modes, and apply Gonze and Lee's formulas."}, "notes": ["Our DFT code calculated the response to a field and the vibrations at Γ by perturbation theory in PBE+D3, for the relaxed crystal."], "structure": {"cell": {"a": 5.413, "b": 6.357, "c": 5.027}, "sites": [["Li", "4a", 0.082, 0.1245, 0], ["Ga", "4a", 0.0835, 0.626, -0.0033], ["O", "4a", 0.0718, 0.6154, 0.6247], ["O", "4a", 0.0892, 0.135, 0.6084]], "relaxed_in": "PBE+D3", "starting_structure": "a measured one from the Crystallography Open Database"}, "values": {"electronic_permittivity": 3.34, "static_permittivity": 7.0, "refractive_index": 1.827, "birefringence": 0.037, "lowest_optical_vibration_at_Γ_in_cm⁻¹": 121, "highest_vibration_at_Γ_without_the_longitudinal_shift_in_cm⁻¹": 683, "highest_vibration_at_Γ_with_the_longitudinal_shift_in_cm⁻¹": 744}, "notes_on_the_results": {"notes": ["Electronic permittivity ε∞, with the ions held: 3.38 along a, 3.25 along b and 3.38 along c, with a mean of 3.34. Well below the gap and above the vibrations, the mean gives a refractive index of 1.827, and the birefringence is 0.037.", "Born charges in e, as means over directions: Li +1.02, Ga +2.67, O1 −1.84 (principal values −2.43, −1.67 and −1.43), O2 −1.85 (principal values −2.42, −1.68 and −1.46). For a shift and a field along c they are +1.03, +2.74, −2.24 and −1.54.", "Static permittivity, with the ions free and the cell held: 7.06 along a, 6.44 along b and 7.53 along c, with a mean of 7.01. Of the 3.67 that the ions add to the mean, 0.64 comes from the vibration at 509 cm⁻¹ (kinetic energy 73% O, 17% Ga and 10% Li), 0.41 from that at 425 cm⁻¹ (67% Li and 30% O) and 0.38 from that at 488 cm⁻¹ (75% O, 13% Li and 12% Ga). The lowest vibration that adds 0.1 or more is at 289 cm⁻¹ (65% O, 23% Ga and 11% Li), and adds 0.22. The polar vibrations' mean frequency, weighted by what each adds and taken over inverse squares, is 423 cm⁻¹. That leaves out those under 289 cm⁻¹, which together add only 0.08.", "Optical vibrations at Γ, without the longitudinal shift, run from 121 to 683 cm⁻¹, and number 45. The lowest one's kinetic energy is 81% Ga and 18% O, and the highest one's 90% O. With the field that a long polar wave brings, the highest frequency in any direction is 744 cm⁻¹, and that vibration's kinetic energy is 77% O and 15% Ga."]}, "run_times": {"this_calculation": ["Our DFT code, PBE+D3 DFPT Γ-point phonons, permittivity and Born charges with their ground state (16 atoms, 54 k-points, 96-point k-mesh for the field's response in a reduced basis): 95 s on 16 vCPUs (AMD EPYC)."]}}